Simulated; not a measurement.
{"formula": "Sc3In3ZrSe8", "space_group": "R-3m", "property": "point defect", "of": {"defect": "Nb on Zr's site"}, "method": {"name": "HSE06 supercell at one k-point, with the atoms held where r²SCAN+rVV10 left them after a search in PBEsol, and corrected for its size", "program": "VASP 6.6.1, with our DFT code for the band gap and the permittivities, and pydefect 0.10.1 for the correction", "known_error": "Twenty donors' levels were 0.13 eV from measured ones on average, but the eight deeper than 0.1 eV were 0.3 off and the worst 1.2; those tests had no host whose gap r²SCAN closes."}, "notes": ["Charges from +1 to −3 were calculated, in a supercell of 60 atoms whose images lie 11.7 Å apart. There, at one mean-value k-point, away from Γ, VASP relaxed 21 defect structures with PBEsol, and then, with r²SCAN+rVV10, the best at each charge that the defect held. A relaxation stops, often at its first step in the second functional, once it is predicted to gain under 4 meV more in the first or 8 meV in the second, and that gain is counted. One that runs out of steps may have up to 50 meV left. The size correction (after Kumagai and Oba) uses a static permittivity of 26 to 39 by axis, from our DFT code's perturbation theory with r²SCAN. That functional gives this crystal next to no gap, so the permittivity is a rough one, from a coarse k-mesh that avoids the points of high symmetry, and with the response to a field in HSE06.", "VASP then ran HSE06 on four of the defect's structures and on the perfect cell, with the atoms held. Those are the states that were stable in r²SCAN or might become so, with any other spin that lay lowest in PBEsol but that neither of the two could hold, and the hybrid hasn't tested any other charge. The valence-band top is the perfect cell's highest level, moved by r²SCAN's step from its k-point to the true top, and the gap of 0.3 eV is HSE06's by our DFT code.", "Where Nb has a partly filled d or f shell, its levels are less sure, since its structures and spins come from semilocal functionals, and a hybrid too can misplace such a shell.", "Each charge's spin was chosen at a k-point that splits degenerate levels, and in PBEsol unless another came close there, so a higher one may be the true one. Only the nearest neighbours are listed, so longer bonds may be left out."], "caution": "Some of these results are doubtful; see the notes after them.", "structure": {"cell": {"a": 7.719, "c": 22.773}, "sites": [["Sc", "9d", 0.5, 0, 0.5], ["In", "9e", 0.5, 0, 0], ["Zr", "3b", 0, 0, 0.5], ["Se", "6c", 0, 0, 0.2335], ["Se", "18h", 0.1662, 0.8338, 0.568]], "relaxed_in": "r²SCAN+rVV10", "starting_structure": "a calculated one from the Alexandria database"}, "values": {"host_band_gap_eV": 0.29, "stable_charges": [0, -1], "further_charges_may_be_stable": true, "transition_levels": [{"charges": "0/-1", "above_valence_band_eV": null, "below_conduction_band_eV": null}]}, "ground_state": {"method": "r²SCAN+rVV10", "program": "our DFT code", "energy_above_hull_meV_per_atom": 26, "magnetic_order": "none"}, "notes_on_the_results": {"notes": ["As the Fermi level rises through the gap, the defect's charge goes from 0 to −1. (0/−1) isn't settled: at a charge of 0, a further hole may well be held like the one before it, but this method can't show by how much. It isn't known whether the defect can turn positive.", "Counting from the valence-band top, the study from r²SCAN+rVV10's energies, in the same gap, has (0/−1) not settled; (−1/−2) at 0.20 eV.", "At a charge of −1, with two unpaired electrons and 88% of the atoms' spin on one Nb, it has 6 Se at 2.73 Å, where Zr had 6 Se at 2.71 Å.", "In HSE06 some of the charge is in a band at a charge of −3, so that state is left out.", "These further numbers aren't settled. By HSE06's own states, at 0, −1, −2 and −3, (0/−1) lies 0.05 eV inside the valence band.", "In r²SCAN+rVV10 the crystal's bands meet or nearly do, so its step to the valence-band top is rough.", "The remaining notes are on the crystal's structure and ground state.", "The ground state's bands, in r²SCAN+rVV10, touch or overlap only slightly, and that functional can close a real gap."]}, "run_times": {"this_property": ["Our DFT code, r²SCAN single point, 2 runs (15 atoms): 10 s (25 k-points) and 17 s (100 k-points) on 4 vCPUs (AMD EPYC).", "Our DFT code, r²SCAN single point (15 atoms, 245 k-points): 9 s on 16 vCPUs (AMD EPYC).", "Our DFT code, r²SCAN single point with band energies, 2 runs (15 atoms, 4×4×4 k-mesh): 11 s (bands at 51 k-points) and 30 s (bands at 249 k-points) on 16 vCPUs (AMD EPYC).", "Our DFT code, r²SCAN single point with band energies, 2 runs (15 atoms, 4×4×4 k-mesh): 16 s (bands at 7 k-points) and 23 s (bands at 17 k-points) on 4 vCPUs (AMD EPYC).", "Our DFT code, HSE06 single point with band energies, 2 runs (15 atoms, 50 k-points): 2.0 min (bands at 1 k-point) and 4.1 min (bands at 3 k-points) on 16 vCPUs.", "Our DFT code, r²SCAN single point with band energies (15 atoms, 4×4×4 k-mesh, bands at 4 k-points): 20 s on 4 vCPUs (Intel Xeon).", "Our DFT code, r²SCAN DFPT permittivity and Born charges with their ground state (15 atoms, 25 k-points): 6.4 min on 16 vCPUs (Intel Xeon).", "Our DFT code, HSE06 DFPT permittivity and Born charges with their ground state (15 atoms, 25 k-points): 63 min on 32 vCPUs (Intel Xeon).", "Our DFT code, r²SCAN DFPT Γ-point phonons with their ground state (15 atoms, 25 k-points): 32 min on 16 vCPUs (Intel Xeon).", "pydefect, finite-size charge corrections, 27 runs: 2 to 4 s each on 4 vCPUs, summing to 65 s.", "Its runs, timed or not, include those on the perfect crystal, and the semilocal search for the defect's structures."]}}